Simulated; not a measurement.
{"conductor": "Zr (hcp)", "boundary": "(11-25)[1-100] symmetric tilt boundary", "disorientation_deg": 65, "series": ["The resistance of grain boundaries in Zr (hcp): symmetric tilt about [1-100]", "The resistance of the (11-25)[1-100] symmetric tilt boundary in hcp conductors"], "method": "Landauer transmission at zero bias between two semi-infinite perfect crystals, from plane-wave PAW DFT in our DFT code, in r²SCAN, PBEsol and LAK (the meta-GGA of Lebeda, Aschebrock and Kümmel), all on one structure. The junction's potential comes from a slab of 126 atoms, with about 15 Å or more of each crystal, k-points that span 38 Å or more, a Gaussian smearing of 0.1 eV and no search for lower electronic states. Each crystal's potential comes from a bulk run of its own. The plane waves fade out smoothly around 300 eV in r²SCAN, 300 eV in PBEsol and 570 eV in LAK. The conductance per area, G, is averaged over the electrons' energies at 300 K, with the atoms at rest, and is summed over 556 inequivalent k-points in r²SCAN, which the program refined. With G₁ and G₂ the perfect crystals' ballistic conductances, the specific resistance is 1/G − (1/G₁ + 1/G₂)/2, a formula that takes the arriving electrons' directions to be randomised. 1 fΩ m² is 10⁻¹⁵ Ω m². In r²SCAN, PBEsol and LAK we left out the program's second self-consistent run, at 300 K and on refined k-points.", "structure_found_by": "The clean boundary is flat, ordered and at 0 K. 1,000 trials on interatomic potentials, ranked by the learned potential PET-MAD, proposed its forms. r²SCAN relaxed the best in a periodic bicrystal, whose boundaries are about 13 Å apart, and this is the lowest that ended soundly, or the simplest that ties with it. It was then set between two perfect crystals at r²SCAN's lattice, which were held at the offset of that bicrystal's grains, and r²SCAN relaxed the 25 Å between them again, in a slab with about 7 Å or more of each.", "tests": "On 15 ordered grain boundaries in 11 conductors, 25 Å of each crystal in the slab changed the resistance by at most 0.5%. Relaxing a region about 10 Å thicker around each of those boundaries changed its resistance by at most 2%. As a second code, SIESTA with TBtrans repeated 200 of our smaller ordered boundaries in PBEsol, on the same structures and by the same formula. Of those, 95 had a guest, and 183 were drawn at random. It gave no result on 2 more. Our DFT code's whole resistance differed from SIESTA's by a median 1.3%, and by at most 20%.", "lab_check": "This method missed its lab check. As a share of what measured polycrystals show for each boundary crossed, which is itself uncertain by up to twofold, the median resistance of clean coincidence boundaries was about 90% in Al, 20% in Cu and 20% in Ni. Against less certain measurements it was about 50% in Au and 80% in Mo. Aluminium's coherent twin resisted 9 times as much as in its one measurement, in each of two programs. Earlier studies by this method missed too, as real boundaries in bulk metals resisted more than the calculated ones.", "doubts": ["Some of these results are doubtful; see the notes after them."], "results": {"r²SCAN": {"specific_resistance_fOhm_m2": 3.48, "conductance_per_fOhm_m2": 0.191, "perfect_crystal's_ballistic_conductance_per_fOhm_m2": 0.57, "percent_of_channels_reflected": 66.5, "program's_estimate_of_the_k_sum's_error_in_the_conductance_percent": 0.8}, "PBEsol": {"specific_resistance_fOhm_m2": 3.09, "conductance_per_fOhm_m2": 0.2116, "perfect_crystal's_ballistic_conductance_per_fOhm_m2": 0.611, "percent_of_channels_reflected": 65.4, "program's_estimate_of_the_k_sum's_error_in_the_conductance_percent": 0.8}, "LAK": {"specific_resistance_fOhm_m2": 4.0, "conductance_per_fOhm_m2": 0.1709, "perfect_crystal's_ballistic_conductance_per_fOhm_m2": 0.54, "percent_of_channels_reflected": 68.4, "program's_estimate_of_the_k_sum's_error_in_the_conductance_percent": 0.8}}, "range_across_methods_as_percent_of_their_mean": 25.9, "resistivity_that_one_such_boundary_across_a_line_every_10_nm_would_add_uOhm_cm": {"r²SCAN": 34.8, "PBEsol": 30.9, "LAK": 40.0}, "copper_calculated_likewise": {"boundary": "Σ5 (210)[001] symmetric tilt boundary", "specific_resistance_fOhm_m2": {"r²SCAN": 0.142, "PBEsol": 0.14, "LAK": 0.146}, "this_boundary's_over_that": {"r²SCAN": 25, "PBEsol": 22, "LAK": 27}}, "the_boundary": {"about": "In r²SCAN, for the clean boundary in the periodic bicrystal. A bond joins atoms within 3.9 Å. An atom is disturbed if its neighbours lie, as a root mean square, over a tenth of the shortest bond from their places in either grain. The grains are distorted even in their middles, so the bicrystal's two boundaries interact. ", "lattice_constants_A": [3.245, 3.245, 5.154], "energy_J_m2": 0.684, "excess_volume_A3_per_A2": 0.1, "repeat's_area_A2": 54.0, "the_boundary's_plane_is": "no mirror or glide plane", "disturbed_atoms_per_nm2": 27.8, "net_bonds_missing_per_nm2": 7.4, "shortest_distances_A": {"bicrystal": {"Zr–Zr": 2.78}, "bulk": {"Zr–Zr": 3.19}}}, "its_electrons": {"method": "r²SCAN", "percent_reflected_at_0.15_eV_below_the_Fermi_level_at_it_and_0.15_eV_above": [64, 66, 69]}, "structure": {"repeat_in_the_plane_A": [[5.6207, 0.0, 0.0], [2.8103, 9.6114, 0.0]], "lower_crystal": {"fills_the_heights_below_A": 0.646, "vectors_A": [[5.6207, 0.0, 0.0], [2.8103, 9.6114, 0.0], [2.8103, 1.3695, 0.8701]], "atoms_A": [["Zr", 3.262, 1.386, 6.519], ["Zr", 5.135, 2.768, 4.344]]}, "atoms_between_A": [["Zr", 2.336, 6.909, 0.88], ["Zr", 6.075, 2.769, 1.321], ["Zr", 5.12, 8.268, 1.744], ["Zr", 3.283, 4.147, 2.152], ["Zr", 5.13, 0.019, 2.621], ["Zr", 6.045, 5.51, 3.0], ["Zr", 2.324, 1.387, 3.445], ["Zr", 3.243, 6.916, 3.993], ["Zr", 5.139, 2.751, 4.379], ["Zr", 6.123, 8.239, 4.777], ["Zr", 2.304, 4.15, 5.126], ["Zr", 0.435, -0.032, 5.703], ["Zr", 5.208, 5.517, 6.027], ["Zr", 3.218, 1.369, 6.446], ["Zr", 2.358, 6.891, 7.247], ["Zr", 6.085, 2.784, 7.449], ["Zr", 5.114, 8.249, 7.78], ["Zr", 3.303, 4.045, 8.028], ["Zr", 5.138, 0.052, 8.787], ["Zr", 5.793, 5.544, 9.083], ["Zr", 2.282, 1.333, 9.428], ["Zr", 3.373, 7.099, 10.53], ["Zr", 5.129, 2.836, 10.603], ["Zr", 6.166, 8.189, 10.781], ["Zr", 2.319, 4.211, 10.806], ["Zr", -0.006, 0.136, 12.244], ["Zr", 5.625, 5.573, 12.226], ["Zr", 2.798, 1.616, 12.218], ["Zr", 5.09, 8.18, 13.68], ["Zr", 3.315, 4.198, 13.651], ["Zr", 6.123, 2.83, 13.856], ["Zr", 2.265, 7.085, 13.922], ["Zr", 3.35, 1.318, 15.013], ["Zr", 5.47, 5.53, 15.371], ["Zr", 0.492, 0.038, 15.668], ["Zr", 2.332, 4.026, 16.432], ["Zr", 6.143, 8.229, 16.678], ["Zr", 5.166, 2.769, 17.007], ["Zr", 3.28, 6.874, 17.202], ["Zr", 2.418, 1.345, 18.007], ["Zr", 6.04, 5.496, 18.433], ["Zr", 8.006, 9.558, 18.752], ["Zr", 3.33, 4.119, 19.333], ["Zr", 5.131, 8.218, 19.682], ["Zr", 6.114, 2.725, 20.074], ["Zr", 2.393, 6.888, 20.453], ["Zr", 3.301, 1.356, 21.014], ["Zr", 5.206, 5.477, 21.462], ["Zr", 0.496, -0.016, 21.829], ["Zr", 2.344, 4.121, 22.307], ["Zr", 6.13, 8.233, 22.713], ["Zr", 5.179, 2.739, 23.14], ["Zr", 3.287, 6.88, 23.569], ["Zr", 2.362, 1.372, 24.043], ["Zr", 6.108, 5.486, 24.478], ["Zr", 5.168, 0.004, 24.883], ["Zr", 3.312, 4.127, 25.322], ["Zr", 5.171, 8.245, 25.764]], "upper_crystal": {"fills_the_heights_above_A": 25.981, "vectors_A": [[-5.6207, 0.0, 0.0], [-2.8103, -9.6114, 0.0], [-2.8103, -1.3695, 0.8701]], "atoms_A": [["Zr", 5.169, 8.225, 19.673], ["Zr", 3.296, 6.843, 17.498]]}}, "notes_on_the_results": {"doubts": ["The bicrystal in which it was searched was distorted even in its grains' middles, so thicker grains may have another form.", "An atom moved by 0.3 Å in the last relaxation, so this form differs from the bicrystal's."]}, "run_times": ["r²SCAN relaxation between two leads, in our DFT code (90 atoms): 625 s on 32 vCPUs (Intel Xeon).", "r²SCAN transmission in our DFT code (126 atoms): 1,584 s on 32 vCPUs (AMD EPYC).", "PBEsol transmission in our DFT code (126 atoms): 154 s on one H100.", "LAK transmission in our DFT code (126 atoms): 6,659 s on 32 vCPUs (AMD EPYC)."]}